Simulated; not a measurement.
{"formula": "SrCaAg2P2", "space_group": "P-3m1", "property": "large polarons", "method": {"name": "r²SCAN, by Fröhlich's model and Feynman's solution of it, from the band masses, the Born charges and the vibrations at Γ", "program": "dft", "known_error": "In our tests on six simple semiconductors and halides, the electrons' coupling lay within 20% of the value that follows from measurements in five (listed by Devreese, arXiv:cond-mat/0004497) and was half of it in CuCl (whose measured phonon we took from memory), and holes, edges of d or f bands and compounds of Pb, Bi or Po weren't tested."}, "notes": ["Masses are in electron masses, at the polar phonons' energy from each band edge, and α is the Fröhlich coupling. The model leaves out short-range forces, which can trap a carrier whatever its α."], "caution": "Some of these results are doubtful; see the notes after them.", "structure": {"cell": {"a": 4.366, "c": 8.008}, "sites": [["Sr", "1a", 0, 0, 0], ["Ca", "1b", 0, 0, 0.5], ["Ag", "2d", "1/3", "2/3", 0.2678], ["P", "2d", "1/3", "2/3", 0.7399]], "relaxed_in": "r²SCAN", "starting_structure": "a calculated one from the Open Quantum Materials Database"}, "values": {"electron_frohlich_coupling": null, "electron_polaron_binding_meV": null, "electron_polaron_mass_m_e": null, "hole_frohlich_coupling": 0.522, "hole_polaron_binding_meV": 13, "hole_polaron_mass_m_e": 0.19, "mean_longitudinal_polar_phonon_meV": 25}, "ground_state": {"method": "r²SCAN", "program": "dft", "energy_above_hull_meV_per_atom": 11, "magnetic_order": "none"}, "notes_on_the_results": {"notes": ["ε∞ is 11.51 and ε₀ is 26.2, and 1/ε∞ − 1/ε₀, as a mean over directions, is 0.0487. The longitudinal polar modes that screen most lie between 13 and 35 meV.", "Electrons, at M: the conductivity mass is 0.39, and α uses ⟨√m⟩² = 0.57. Summed over the polar modes, α is 0.93, and with a mean phonon of 25 meV the length √(ħ/2mω) is 16.3 Å. The polaron is bound by 23.7 meV, and its mass is 0.49. With the band's anisotropy, the coupling is taken to add to the polaron's mass as α = 1.25 would in a round band. By direction and band, the masses run from about 0.16 to 1.9 or more, so one mass stands for them only roughly. None of these numbers for the electrons counts as a value, since in r²SCAN another valley at L, or a flat stretch of the band, lies within 0.05 eV of their edge, and the model leaves that out.", "Holes, at Γ: the conductivity mass is 0.17, and α uses ⟨√m⟩² = 0.17, over 2 bands. Summed over the polar modes, α is 0.52, and with a mean phonon of 25 meV the length √(ħ/2mω) is 29.5 Å. The polaron is bound by 13.2 meV, and its mass is 0.19. With the band's anisotropy, the coupling is taken to add to the polaron's mass as α = 0.58 would in a round band. By direction and band, the masses run from about 0.048 to 0.71 or more, so one mass stands for them only roughly.", "With so narrow a calculated gap, ε∞ and a light band's mass can be far off, and the polarons' values with them.", "The remaining notes are on the crystal's structure and ground state.", "At its size, the gap in r²SCAN is typically 20 to 40% too narrow, by our tests, and can be under half the real one."]}, "run_times": {"this_property": ["r²SCAN DFPT Γ-point phonons, permittivity and Born charges with their ground state (6 atoms, 375 k-points, further k-points of its own for the field's response): 66 s on 16 vCPUs (AMD EPYC).", "r²SCAN single point with band energies, 4 runs (6 atoms, 196 k-points): from 6 s (bands at 30 k-points) to 9 s (bands at 56 k-points) on 4 vCPUs (AMD EPYC), summing to 31 s.", "Together these used 20 vCPU-minutes."]}}